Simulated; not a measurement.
{"material": "Ga on AlN(10-10)", "family": "contacts to nitride semiconductors", "design": {"semiconductor": "AlN", "face": "(10-10)", "contact": "Ga"}, "name": "Ga on AlN(10-10)", "semiconductor": "AlN", "semiconductor_face": "(10-10)", "contact": "Ga", "contact_structure": "α-gallium", "contact_space_group": "Cmce", "spin": "none, so any magnetic order is left out", "terminating_element": null, "segregated_element": null, "method": "Periodic cells of alternating semiconductor and contact, each with two interfaces and its own orientation of the contact, which takes the strain. The learned potential PET-MAD chose each cell's endings and arrangement. Our DFT code then relaxed all but the semiconductor's middle in r²SCAN (PAW, 480 eV). A barrier joins r²SCAN's Fermi level to the bulk's HSE06 band edges through the electrostatic potential in that middle, with spin–orbit coupling in the valence edge. It and the interface energy are means of the cell's two interfaces. The interface energy is against the bulk semiconductor and the strained contact, whose strain energy is the learned potential's, at the chemical potentials given, which are in the middle of any range that is left free, and against the pure element for any added atoms. That with no reservoir has each cell at the potentials that favour it least, of those that the two crystals allow. A relaxation has settled once its forces are under 0.12 eV/Å and the next step promises under 0.03 eV, or once they are under 0.35 eV/Å and two steps have gained under 0.03 eV.", "check_against_measurements": {"summary": "This method failed its comparison with measurements on such contacts. Against published electron barriers of 13 contacts on GaN and AlN, it was 1.16 eV off (root mean square), though studies of n-type and p-type layers differ by more than that among themselves. Within one study, the difference between two contacts was 1.00 eV off, which is worse than the 0.42 eV of predicting none. AlGaN₂, BN, most compounds and interface energies are unchecked. That comparison came before the search was made to favour stoichiometric faces, and a rerun of most of its cases was still worse than predicting none. The calculated gaps of GaN and AlN are 3.15 and 5.61 eV, against a measured 3.43 (Liu et al., MRS Proceedings) and 6.02 (Physical Review B 82, 075208, 2010). So these values are this method's, and aren't known to be a real contact's.", "properties": {}}, "notes": ["every interface is clean and at 0 K; the search lets the outer 3 to 4 Å of each crystal mix, which for a reactive metal can take up most or all of the contact, as that may be only 11 Å thick", "the search is short and can miss the lowest arrangement, and the barriers have no image lowering or band bending", "the k-mesh is shifted to leave out the zone's centre, so states at a band's very edge aren't sampled; a negative barrier means that the Fermi level lies in the band, and its size is rough", "VASP supplied the band edges' small steps from the k-mesh to the true extrema, and the spin–orbit shift", "in choosing the cells, any more or less N than a stoichiometric face has was priced at whichever end of the semiconductor's range of chemical potentials favours it least"], "electron_barrier_eV": 2.35, "hole_barrier_eV": 3.26, "hse06_band_gap_eV": 5.61, "interface_energy_J_per_m2": 1.8, "interface_energy_with_no_reservoir_J_per_m2": 1.8, "values_are": "means over the cells", "cells_without_a_result": 0, "barrier_standard_error_eV": 0.19, "barrier_standard_error_is": "from the 0.27 eV by which such a contact's cells usually scatter", "chemical_potentials_against_the_elements_eV": {"Al": -1.63, "N": -1.63, "Ga": 0.0}, "cells": [{"contact_face": "(010)", "contact_strains_percent": [4.4, -2.4], "area_angstrom2": 61.8, "formula": "Al72Ga44N72", "electron_barrier_eV": 2.33, "hole_barrier_eV": 3.28, "interface_energy_J_per_m2": 1.79, "k_mesh": [4, 4, 1], "largest_force_eV_per_angstrom": 0.073, "relaxation_settled": true, "thickest_mixed_layer_angstrom": 0.0, "contact_atoms": 44, "contact_atoms_over_3.6_angstrom_from_the_semiconductors": 28, "structure_from_the_learned_potential": {"lattice_angstrom": [[-6.212, 0.0, 0.0], [-3.106, -9.947, 0.0], [-1.56, 0.747, 37.982]], "species": ["Ga", "Ga", "Ga", "Ga", "Ga", "Ga", "Ga", "Ga", "Ga", "Ga", "Al", "Al", "N", "N", "Al", "Al", "N", "N", "N", "N", "N", "N", "Al", "Al", "Al", "Al", "N", "Al", "Al", "Al", "N", "Al", "N", "N", "N", "N", "N", "N", "Al", "Al", "Al", "Al", "Al", "N", "Al", "N", "Al", "N", "Al", "N", "Al", "N", "Al", "N", "Al", "N", "Al", "N", "Al", "N", "Al", "N", "Al", "N", "Al", "N", "Al", "N", "Al", "N", "Al", "N", "Al", "N", "Al", "N", "Al", "N", "Al", "N", "Al", "N", "Al", "N", "Al", "N", "Al", "N", "Al", "N", "Al", "N", "Al", "N", "Al", "N", "Al", "N", "Al", "N", "Al", "N", "Al", "N", "Al", "N", "Al", "N", "Al", "N", "Al", "N", "Al", "N", "Al", "N", "Al", "N", "Al", "N", "Al", "N", "Al", "Al", "Al", "Al", "N", "N", "N", "N", "N", "N", "Al", "N", "Al", "Al", "Al", "N", "Al", "Al", "Al", "Al", "N", "N", "N", "N", "N", "N", "Al", "Al", "N", "N", "Al", "Al", "Ga", "Ga", "Ga", "Ga", "Ga", "Ga", "Ga", "Ga", "Ga", "Ga", "Ga", "Ga", "Ga", "Ga", "Ga", "Ga", "Ga", "Ga", "Ga", "Ga", "Ga", "Ga", "Ga", "Ga", "Ga", "Ga", "Ga", "Ga", "Ga", "Ga", "Ga", "Ga", "Ga", "Ga"], "cartesian_positions_angstrom": [[-1.547, -1.709, -14.727], [-7.761, -6.597, -14.66], [-3.171, -4.645, -13.955], [-5.864, -4.706, -13.964], [-6.409, -9.753, -13.879], [-9.132, -9.673, -13.843], [-3.403, -7.29, -13.058], [-5.926, -7.373, -13.079], [-5.936, -2.308, -13.049], [-3.375, -2.316, -13.008], [-6.204, -4.989, -11.217], [-3.102, -4.969, -11.197], [-3.118, -6.843, -11.164], [-6.211, -6.866, -11.183], [-6.21, -0.015, -11.183], [-3.112, -0.02, -11.17], [-6.21, -1.885, -11.143], [-3.115, -1.887, -11.113], [-1.542, -4.379, -10.357], [-4.66, -9.342, -10.34], [-4.66, -4.374, -10.342], [-7.769, -9.34, -10.335], [-7.769, -7.452, -10.323], [-4.664, -7.45, -10.282], [-1.549, -2.491, -10.301], [-4.667, -2.487, -10.26], [-7.765, -6.865, -8.536], [-7.762, -4.973, -8.513], [-4.66, -4.973, -8.504], [-1.553, 0.0, -8.502], [-4.662, -6.863, -8.515], [-4.661, 0.008, -8.5], [-1.552, -1.894, -8.522], [-4.662, -1.887, -8.5], [-3.104, -4.376, -7.64], [-6.213, -4.375, -7.635], [-6.212, -9.348, -7.633], [-3.108, -9.346, -7.633], [-6.216, -7.45, -7.614], [-3.104, -7.449, -7.615], [-3.103, -2.477, -7.608], [-6.216, -2.477, -7.605], [-3.105, -4.961, -5.821], [-3.105, -6.858, -5.837], [-6.212, -4.963, -5.819], [-6.213, -6.86, -5.836], [-3.106, -9.934, -5.818], [-6.213, -1.885, -5.83], [-6.211, -9.935, -5.818], [-3.105, -1.885, -5.833], [-4.659, -7.446, -4.931], [-4.659, -9.345, -4.931], [-7.765, -7.446, -4.931], [-7.765, -9.345, -4.931], [-1.553, -2.472, -4.931], [-1.553, -4.371, -4.931], [-4.659, -2.472, -4.931], [-4.659, -4.371, -4.931], [-1.553, -4.959, -3.138], [-7.765, -6.858, -3.138], [-4.659, -4.959, -3.138], [-4.659, -6.858, -3.138], [-7.765, -9.932, -3.138], [-4.659, -1.885, -3.138], [-4.659, -9.932, -3.138], [-1.553, -1.885, -3.138], [-3.106, -7.446, -2.242], [-3.106, -9.345, -2.242], [-6.212, -7.446, -2.242], [-6.212, -9.345, -2.242], [-6.212, -2.472, -2.242], [-6.212, -4.371, -2.242], [-3.106, -2.472, -2.242], [-3.106, -4.371, -2.242], [-6.212, -4.959, -0.448], [-6.212, -6.858, -0.448], [-3.106, -4.959, -0.448], [-3.106, -6.858, -0.448], [-6.212, -9.932, -0.448], [-3.106, -1.885, -0.448], [-3.106, -9.932, -0.448], [-6.212, -1.885, -0.448], [-7.765, -7.446, 0.448], [-7.765, -9.345, 0.448], [-4.659, -7.446, 0.448], [-4.659, -9.345, 0.448], [-4.659, -2.472, 0.448], [-4.659, -4.371, 0.448], [-1.553, -2.472, 0.448], [-1.553, -4.371, 0.448], [-4.659, -4.959, 2.242], [-4.659, -6.858, 2.242], [-1.553, -4.959, 2.242], [-7.765, -6.858, 2.242], [-4.659, -9.932, 2.242], [-1.553, -1.885, 2.242], [-7.765, -9.932, 2.242], [-4.659, -1.885, 2.242], [-6.212, -7.446, 3.138], [-6.212, -9.345, 3.138], [-3.106, -7.446, 3.138], [-3.106, -9.345, 3.138], [-3.106, -2.472, 3.138], [-3.106, -4.371, 3.138], [-6.212, -2.472, 3.138], [-6.212, -4.371, 3.138], [-3.106, -4.959, 4.931], [-3.106, -6.858, 4.931], [-6.212, -4.959, 4.931], [-6.212, -6.858, 4.931], [-3.106, -9.932, 4.931], [-6.212, -1.885, 4.931], [-6.212, -9.932, 4.931], [-3.106, -1.885, 4.931], [-4.658, -7.446, 5.82], [-4.658, -9.344, 5.834], [-7.765, -7.448, 5.819], [-7.766, -9.346, 5.835], [-1.553, -2.473, 5.819], [-1.555, -4.37, 5.832], [-4.658, -2.473, 5.819], [-4.658, -4.37, 5.833], [-7.767, -4.961, 7.607], [-4.656, -4.961, 7.609], [-1.549, 0.014, 7.61], [-4.661, 0.013, 7.612], [-1.553, -1.885, 7.635], [-4.657, -1.886, 7.636], [-7.764, -6.859, 7.633], [-4.655, -6.859, 7.636], [-6.213, -4.371, 8.506], [-3.105, -4.377, 8.525], [-6.211, -2.477, 8.502], [-6.21, -9.347, 8.508], [-3.104, -2.484, 8.504], [-6.21, -7.455, 8.501], [-3.102, -7.456, 8.51], [-3.107, -9.35, 8.529], [-6.216, -4.969, 10.267], [-3.105, -4.973, 10.307], [-3.105, 0.013, 10.273], [-6.214, 0.011, 10.314], [-6.212, -1.878, 10.342], [-6.206, -6.856, 10.334], [-3.102, -1.88, 10.345], [-3.096, -6.86, 10.348], [-4.667, -4.363, 11.132], [-1.552, -4.367, 11.151], [-4.66, -2.497, 11.179], [-1.548, -2.498, 11.19], [-7.76, -9.348, 11.156], [-4.667, -9.333, 11.162], [-4.652, -7.455, 11.199], [-7.755, -7.469, 11.203], [-4.938, -4.798, 13.028], [-7.5, -4.823, 13.048], [-4.357, 0.125, 13.047], [-4.948, -9.817, 13.048], [-1.292, -2.24, 13.908], [-4.842, -2.241, 13.924], [-7.425, -7.218, 13.888], [-4.675, -7.161, 13.913], [-3.087, -9.163, 14.677], [-3.097, -4.161, 14.732], [-7.687, -6.747, 16.316], [-4.818, -2.779, 16.417], [-4.843, -9.817, 16.437], [-7.397, -9.567, 16.405], [-4.199, -6.293, 16.228], [-1.214, -2.421, 16.424], [-5.803, -7.694, 17.847], [-2.656, -4.384, 17.39], [-5.923, -0.932, 18.117], [-6.156, -4.82, 17.427], [-3.215, -1.61, 18.166], [-3.131, -8.226, 17.821], [-6.363, -8.217, 20.174], [-3.102, -4.819, 19.868], [-6.104, -1.6, 20.52], [-2.575, -1.043, 20.594], [-2.778, -7.478, 20.133], [-5.823, -4.355, 19.882], [-4.346, -8.96, 21.676], [-7.364, -6.042, 21.6], [-4.186, -3.065, 21.685], [-4.827, -6.308, 21.503], [-1.494, -3.399, 21.566], [-8.005, -9.57, 21.638]]}, "structure_relaxed_in_r2scan": {"lattice_angstrom": [[-6.212, 0.0, 0.0], [-3.106, -9.947, 0.0], [-1.433, 0.751, 38.046]], "species": ["Ga", "Ga", "Ga", "Ga", "Ga", "Ga", "Ga", "Ga", "Ga", "Ga", "Al", "Al", "N", "N", "Al", "Al", "N", "N", "N", "N", "N", "N", "Al", "Al", "Al", "Al", "N", "Al", "Al", "Al", "N", "Al", "N", "N", "N", "N", "N", "N", "Al", "Al", "Al", "Al", "Al", "N", "Al", "N", "Al", "N", "Al", "N", "Al", "N", "Al", "N", "Al", "N", "Al", "N", "Al", "N", "Al", "N", "Al", "N", "Al", "N", "Al", "N", "Al", "N", "Al", "N", "Al", "N", "Al", "N", "Al", "N", "Al", "N", "Al", "N", "Al", "N", "Al", "N", "Al", "N", "Al", "N", "Al", "N", "Al", "N", "Al", "N", "Al", "N", "Al", "N", "Al", "N", "Al", "N", "Al", "N", "Al", "N", "Al", "N", "Al", "N", "Al", "N", "Al", "N", "Al", "N", "Al", "N", "Al", "N", "Al", "Al", "Al", "Al", "N", "N", "N", "N", "N", "N", "Al", "N", "Al", "Al", "Al", "N", "Al", "Al", "Al", "Al", "N", "N", "N", "N", "N", "N", "Al", "Al", "N", "N", "Al", "Al", "Ga", "Ga", "Ga", "Ga", "Ga", "Ga", "Ga", "Ga", "Ga", "Ga", "Ga", "Ga", "Ga", "Ga", "Ga", "Ga", "Ga", "Ga", "Ga", "Ga", "Ga", "Ga", "Ga", "Ga", "Ga", "Ga", "Ga", "Ga", "Ga", "Ga", "Ga", "Ga", "Ga", "Ga"], "cartesian_positions_angstrom": [[-1.539, -1.58, -14.664], [-7.734, -6.564, -14.701], [-3.14, -4.602, -13.89], [-5.825, -4.658, -13.893], [-6.547, -9.752, -13.829], [-9.26, -9.57, -13.805], [-3.418, -7.182, -13.098], [-5.958, -7.385, -13.106], [-5.934, -2.252, -13.043], [-3.362, -2.284, -12.998], [-6.203, -4.971, -11.25], [-3.096, -4.952, -11.221], [-3.121, -6.822, -11.159], [-6.212, -6.848, -11.185], [-6.215, 0.007, -11.197], [-3.111, -0.013, -11.199], [-6.201, -1.859, -11.115], [-3.105, -1.878, -11.079], [-1.536, -4.371, -10.346], [-4.665, -9.331, -10.333], [-4.658, -4.366, -10.338], [-7.768, -9.33, -10.333], [-7.77, -7.441, -10.345], [-4.667, -7.438, -10.304], [-1.54, -2.484, -10.301], [-4.662, -2.48, -10.26], [-7.765, -6.862, -8.532], [-7.759, -4.969, -8.533], [-4.658, -4.967, -8.527], [-1.554, 0.007, -8.522], [-4.662, -6.859, -8.513], [-4.66, 0.015, -8.52], [-1.547, -1.888, -8.504], [-4.66, -1.882, -8.484], [-3.102, -4.375, -7.636], [-6.21, -4.374, -7.631], [-6.212, -9.346, -7.63], [-3.108, -9.343, -7.63], [-6.217, -7.446, -7.625], [-3.104, -7.444, -7.626], [-3.101, -2.474, -7.613], [-6.213, -2.474, -7.607], [-3.105, -4.96, -5.832], [-3.105, -6.858, -5.832], [-6.212, -4.962, -5.83], [-6.213, -6.859, -5.831], [-3.106, -9.932, -5.829], [-6.213, -1.883, -5.821], [-6.212, -9.933, -5.829], [-3.105, -1.885, -5.825], [-4.659, -7.446, -4.931], [-4.659, -9.345, -4.931], [-7.765, -7.446, -4.931], [-7.765, -9.345, -4.931], [-1.553, -2.472, -4.931], [-1.553, -4.371, -4.931], [-4.659, -2.472, -4.931], [-4.659, -4.371, -4.931], [-1.553, -4.959, -3.138], [-7.765, -6.858, -3.138], [-4.659, -4.959, -3.138], [-4.659, -6.858, -3.138], [-7.765, -9.932, -3.138], [-4.659, -1.885, -3.138], [-4.659, -9.932, -3.138], [-1.553, -1.885, -3.138], [-3.106, -7.446, -2.242], [-3.106, -9.345, -2.242], [-6.212, -7.446, -2.242], [-6.212, -9.345, -2.242], [-6.212, -2.472, -2.242], [-6.212, -4.371, -2.242], [-3.106, -2.472, -2.242], [-3.106, -4.371, -2.242], [-6.212, -4.959, -0.448], [-6.212, -6.858, -0.448], [-3.106, -4.959, -0.448], [-3.106, -6.858, -0.448], [-6.212, -9.932, -0.448], [-3.106, -1.885, -0.448], [-3.106, -9.932, -0.448], [-6.212, -1.885, -0.448], [-7.765, -7.446, 0.448], [-7.765, -9.345, 0.448], [-4.659, -7.446, 0.448], [-4.659, -9.345, 0.448], [-4.659, -2.472, 0.448], [-4.659, -4.371, 0.448], [-1.553, -2.472, 0.448], [-1.553, -4.371, 0.448], [-4.659, -4.959, 2.242], [-4.659, -6.858, 2.242], [-1.553, -4.959, 2.242], [-7.765, -6.858, 2.242], [-4.659, -9.932, 2.242], [-1.553, -1.885, 2.242], [-7.765, -9.932, 2.242], [-4.659, -1.885, 2.242], [-6.212, -7.446, 3.138], [-6.212, -9.345, 3.138], [-3.106, -7.446, 3.138], [-3.106, -9.345, 3.138], [-3.106, -2.472, 3.138], [-3.106, -4.371, 3.138], [-6.212, -2.472, 3.138], [-6.212, -4.371, 3.138], [-3.106, -4.959, 4.931], [-3.106, -6.858, 4.931], [-6.212, -4.959, 4.931], [-6.212, -6.858, 4.931], [-3.106, -9.932, 4.931], [-6.212, -1.885, 4.931], [-6.212, -9.932, 4.931], [-3.106, -1.885, 4.931], [-4.658, -7.446, 5.831], [-4.658, -9.345, 5.828], [-7.764, -7.448, 5.83], [-7.766, -9.346, 5.829], [-1.553, -2.473, 5.83], [-1.554, -4.371, 5.825], [-4.658, -2.473, 5.831], [-4.658, -4.371, 5.826], [-7.766, -4.96, 7.612], [-4.654, -4.959, 7.616], [-1.549, 0.015, 7.618], [-4.661, 0.015, 7.621], [-1.552, -1.884, 7.631], [-4.656, -1.885, 7.633], [-7.761, -6.86, 7.63], [-4.652, -6.859, 7.632], [-6.213, -4.367, 8.492], [-3.102, -4.374, 8.512], [-6.211, -2.472, 8.524], [-6.21, -9.345, 8.502], [-3.102, -2.48, 8.525], [-6.206, -7.452, 8.523], [-3.099, -7.454, 8.528], [-3.106, -9.349, 8.522], [-6.213, -4.962, 10.27], [-3.101, -4.968, 10.312], [-3.102, 0.022, 10.289], [-6.216, 0.019, 10.33], [-6.212, -1.872, 10.34], [-6.201, -6.847, 10.332], [-3.098, -1.872, 10.34], [-3.086, -6.854, 10.338], [-4.664, -4.349, 11.103], [-1.548, -4.356, 11.133], [-4.654, -2.487, 11.197], [-1.549, -2.488, 11.216], [-7.759, -9.332, 11.142], [-4.668, -9.311, 11.151], [-4.642, -7.438, 11.22], [-7.748, -7.459, 11.23], [-4.934, -4.718, 13.035], [-7.507, -4.841, 13.045], [-4.401, 0.116, 13.059], [-4.956, -9.674, 13.096], [-1.355, -2.161, 13.843], [-4.881, -2.236, 13.862], [-7.331, -7.233, 13.865], [-4.619, -7.044, 13.849], [-3.056, -8.97, 14.656], [-3.049, -4.038, 14.694], [-7.731, -6.715, 16.288], [-4.76, -2.604, 16.401], [-4.822, -9.834, 16.412], [-7.458, -9.685, 16.46], [-4.243, -6.208, 16.223], [-1.164, -2.471, 16.364], [-5.94, -7.766, 17.831], [-2.765, -4.255, 17.402], [-6.007, -0.92, 18.171], [-6.137, -4.762, 17.378], [-3.084, -1.493, 18.261], [-3.208, -8.201, 17.791], [-6.452, -8.264, 20.209], [-3.15, -4.877, 19.84], [-6.076, -1.666, 20.538], [-2.619, -1.105, 20.77], [-2.886, -7.583, 20.132], [-5.909, -4.321, 19.848], [-4.457, -8.936, 21.762], [-7.41, -5.997, 21.406], [-4.212, -3.073, 21.77], [-4.839, -6.242, 21.52], [-1.499, -3.379, 21.701], [-8.076, -9.603, 21.729]]}}, {"contact_face": "(110)", "contact_strains_percent": [5.3, -1.9], "area_angstrom2": 61.8, "formula": "Al72Ga50N72", "electron_barrier_eV": 2.38, "hole_barrier_eV": 3.23, "interface_energy_J_per_m2": 1.8, "k_mesh": [4, 4, 1], "largest_force_eV_per_angstrom": 0.08, "relaxation_settled": true, "thickest_mixed_layer_angstrom": 0.0, "contact_atoms": 50, "contact_atoms_over_3.6_angstrom_from_the_semiconductors": 34, "structure_from_the_learned_potential": {"lattice_angstrom": [[-6.212, 0.0, 0.0], [-3.106, -9.947, 0.0], [-0.424, 2.498, 40.403]], "species": ["Ga", "Ga", "Ga", "Ga", "Ga", "Ga", "Ga", "Ga", "Ga", "Ga", "Ga", "Ga", "Ga", "N", "N", "Al", "Al", "Al", "Al", "N", "N", "N", "Al", "N", "N", "N", "Al", "Al", "Al", "N", "N", "Al", "Al", "Al", "Al", "N", "N", "N", "N", "N", "N", "Al", "Al", "Al", "Al", "Al", "N", "Al", "N", "Al", "N", "Al", "N", "Al", "N", "Al", "N", "Al", "N", "Al", "N", "Al", "N", "Al", "N", "Al", "N", "Al", "N", "Al", "N", "Al", "N", "Al", "N", "Al", "N", "Al", "N", "Al", "N", "Al", "N", "Al", "N", "Al", "N", "Al", "N", "Al", "N", "Al", "N", "Al", "N", "Al", "N", "Al", "N", "Al", "N", "Al", "N", "Al", "N", "Al", "N", "Al", "N", "Al", "N", "Al", "N", "Al", "N", "Al", "N", "Al", "N", "Al", "N", "Al", "N", "Al", "N", "Al", "Al", "Al", "Al", "N", "N", "N", "N", "Al", "N", "Al", "N", "Al", "N", "Al", "N", "Al", "Al", "Al", "N", "N", "Al", "N", "N", "Al", "N", "N", "N", "Al", "Al", "Al", "N", "Ga", "Ga", "Ga", "Ga", "Ga", "Ga", "Ga", "Ga", "Ga", "Ga", "Ga", "Ga", "Ga", "Ga", "Ga", "Ga", "Ga", "Ga", "Ga", "Ga", "Ga", "Ga", "Ga", "Ga", "Ga", "Ga", "Ga", "Ga", "Ga", "Ga", "Ga", "Ga", "Ga", "Ga", "Ga", "Ga", "Ga"], "cartesian_positions_angstrom": [[-4.466, -4.181, -16.053], [-7.899, -8.765, -15.428], [-0.912, -0.078, -16.072], [-1.618, -2.527, -14.803], [-7.746, -6.239, -14.967], [-6.045, -9.766, -14.016], [-3.258, -4.595, -13.806], [-6.0, -4.642, -13.94], [-9.552, -9.615, -13.689], [-3.477, -2.138, -13.066], [-5.955, -2.177, -13.052], [-5.935, -7.256, -13.175], [-3.328, -7.116, -13.128], [-3.117, -1.882, -11.138], [-6.215, -1.898, -11.118], [-3.094, -0.019, -11.163], [-6.198, -4.977, -11.212], [-3.118, -4.971, -11.17], [-6.217, -0.028, -11.137], [-6.204, -6.859, -11.225], [-3.112, -6.844, -11.178], [-1.547, -4.38, -10.354], [-1.561, -2.496, -10.304], [-4.663, -9.336, -10.321], [-7.756, -9.339, -10.347], [-4.666, -4.374, -10.318], [-4.663, -2.491, -10.261], [-7.759, -7.447, -10.346], [-4.662, -7.446, -10.306], [-1.559, -1.894, -8.522], [-4.658, -1.884, -8.501], [-7.762, -4.975, -8.513], [-1.556, -0.0, -8.492], [-4.656, 0.009, -8.499], [-4.663, -4.973, -8.496], [-7.761, -6.869, -8.551], [-4.662, -6.864, -8.529], [-3.106, -9.346, -7.635], [-3.104, -4.379, -7.637], [-6.216, -4.374, -7.631], [-6.213, -9.346, -7.629], [-6.217, -2.475, -7.609], [-3.105, -2.479, -7.605], [-3.103, -7.447, -7.624], [-6.214, -7.448, -7.62], [-3.105, -4.962, -5.821], [-3.105, -6.86, -5.842], [-6.213, -4.962, -5.819], [-6.213, -6.859, -5.839], [-3.105, -9.933, -5.819], [-6.213, -1.884, -5.833], [-6.212, -9.934, -5.817], [-3.105, -1.885, -5.831], [-4.659, -7.446, -4.931], [-4.659, -9.345, -4.931], [-7.765, -7.446, -4.931], [-7.765, -9.345, -4.931], [-1.553, -2.472, -4.931], [-1.553, -4.371, -4.931], [-4.659, -2.472, -4.931], [-4.659, -4.371, -4.931], [-1.553, -4.959, -3.138], [-7.765, -6.858, -3.138], [-4.659, -4.959, -3.138], [-4.659, -6.858, -3.138], [-7.765, -9.932, -3.138], [-4.659, -1.885, -3.138], [-4.659, -9.932, -3.138], [-1.553, -1.885, -3.138], [-3.106, -7.446, -2.242], [-3.106, -9.345, -2.242], [-6.212, -7.446, -2.242], [-6.212, -9.345, -2.242], [-6.212, -2.472, -2.242], [-6.212, -4.371, -2.242], [-3.106, -2.472, -2.242], [-3.106, -4.371, -2.242], [-6.212, -4.959, -0.448], [-6.212, -6.858, -0.448], [-3.106, -4.959, -0.448], [-3.106, -6.858, -0.448], [-6.212, -9.932, -0.448], [-3.106, -1.885, -0.448], [-3.106, -9.932, -0.448], [-6.212, -1.885, -0.448], [-7.765, -7.446, 0.448], [-7.765, -9.345, 0.448], [-4.659, -7.446, 0.448], [-4.659, -9.345, 0.448], [-4.659, -2.472, 0.448], [-4.659, -4.371, 0.448], [-1.553, -2.472, 0.448], [-1.553, -4.371, 0.448], [-4.659, -4.959, 2.242], [-4.659, -6.858, 2.242], [-1.553, -4.959, 2.242], [-7.765, -6.858, 2.242], [-4.659, -9.932, 2.242], [-1.553, -1.885, 2.242], [-7.765, -9.932, 2.242], [-4.659, -1.885, 2.242], [-6.212, -7.446, 3.138], [-6.212, -9.345, 3.138], [-3.106, -7.446, 3.138], [-3.106, -9.345, 3.138], [-3.106, -2.472, 3.138], [-3.106, -4.371, 3.138], [-6.212, -2.472, 3.138], [-6.212, -4.371, 3.138], [-3.106, -4.959, 4.931], [-3.106, -6.858, 4.931], [-6.212, -4.959, 4.931], [-6.212, -6.858, 4.931], [-3.106, -9.932, 4.931], [-6.212, -1.885, 4.931], [-6.212, -9.932, 4.931], [-3.106, -1.885, 4.931], [-4.657, -7.448, 5.818], [-4.66, -9.345, 5.838], [-7.765, -7.445, 5.82], [-7.766, -9.342, 5.835], [-1.553, -2.474, 5.819], [-1.552, -4.372, 5.84], [-4.659, -2.473, 5.816], [-4.66, -4.371, 5.834], [-4.665, 0.013, 7.613], [-1.555, 0.012, 7.618], [-4.657, -4.964, 7.612], [-7.758, -4.96, 7.621], [-4.659, -1.885, 7.624], [-1.552, -1.888, 7.632], [-4.651, -6.862, 7.63], [-7.762, -6.858, 7.634], [-3.11, -2.484, 8.494], [-6.22, -9.347, 8.524], [-6.206, -2.486, 8.494], [-3.11, -9.347, 8.535], [-3.101, -7.455, 8.505], [-3.109, -4.378, 8.524], [-6.205, -7.453, 8.495], [-6.201, -4.379, 8.537], [-3.126, 0.006, 10.298], [-0.015, 0.008, 10.317], [-3.102, -4.964, 10.298], [-3.117, -1.881, 10.319], [-6.196, -1.88, 10.315], [-6.196, -4.966, 10.329], [-3.093, -6.86, 10.351], [-6.188, -6.857, 10.316], [-1.549, -2.482, 11.137], [-1.55, -4.342, 11.134], [-4.688, -9.347, 11.179], [-7.784, -9.358, 11.201], [-4.654, -7.483, 11.168], [-7.734, -7.476, 11.184], [-4.66, -2.5, 11.217], [-4.645, -4.385, 11.229], [-7.756, -9.923, 13.106], [-4.893, -9.698, 13.149], [-1.762, -4.483, 13.087], [-4.279, -4.836, 13.147], [-6.529, -1.922, 13.583], [-3.183, -2.097, 13.635], [-7.154, -6.948, 13.626], [-4.328, -7.345, 14.024], [-6.047, -4.313, 14.786], [-8.399, -8.513, 15.278], [-6.423, -6.642, 16.019], [-3.065, -2.485, 16.099], [-0.286, -1.857, 16.088], [-4.538, -0.438, 16.922], [-4.286, -7.81, 16.711], [-1.369, -4.273, 16.941], [-1.99, -0.204, 17.496], [-8.244, -6.96, 17.841], [-4.934, -3.374, 17.781], [-0.993, -2.195, 18.881], [-7.28, -8.965, 19.059], [-4.247, -5.714, 18.608], [-4.908, -1.484, 19.774], [-4.832, -8.254, 19.533], [-1.738, -4.835, 19.508], [-2.871, -2.627, 20.623], [-2.966, -9.244, 20.887], [-5.978, -5.949, 20.595], [-0.678, -1.782, 21.814], [-6.599, -8.446, 21.632], [-3.654, -5.076, 21.367], [-5.666, -3.82, 22.817], [-2.78, -0.47, 23.089], [-2.536, -7.062, 22.45], [-3.052, -3.211, 23.232], [-3.231, -9.714, 23.548], [-6.319, -6.237, 23.32]]}, "structure_relaxed_in_r2scan": {"lattice_angstrom": [[-6.212, 0.0, 0.0], [-3.106, -9.947, 0.0], [-0.315, 2.278, 40.376]], "species": ["Ga", "Ga", "Ga", "Ga", "Ga", "Ga", "Ga", "Ga", "Ga", "Ga", "Ga", "Ga", "Ga", "N", "N", "Al", "Al", "Al", "Al", "N", "N", "N", "Al", "N", "N", "N", "Al", "Al", "Al", "N", "N", "Al", "Al", "Al", "Al", "N", "N", "N", "N", "N", "N", "Al", "Al", "Al", "Al", "Al", "N", "Al", "N", "Al", "N", "Al", "N", "Al", "N", "Al", "N", "Al", "N", "Al", "N", "Al", "N", "Al", "N", "Al", "N", "Al", "N", "Al", "N", "Al", "N", "Al", "N", "Al", "N", "Al", "N", "Al", "N", "Al", "N", "Al", "N", "Al", "N", "Al", "N", "Al", "N", "Al", "N", "Al", "N", "Al", "N", "Al", "N", "Al", "N", "Al", "N", "Al", "N", "Al", "N", "Al", "N", "Al", "N", "Al", "N", "Al", "N", "Al", "N", "Al", "N", "Al", "N", "Al", "N", "Al", "N", "Al", "Al", "Al", "Al", "N", "N", "N", "N", "Al", "N", "Al", "N", "Al", "N", "Al", "N", "Al", "Al", "Al", "N", "N", "Al", "N", "N", "Al", "N", "N", "N", "Al", "Al", "Al", "N", "Ga", "Ga", "Ga", "Ga", "Ga", "Ga", "Ga", "Ga", "Ga", "Ga", "Ga", "Ga", "Ga", "Ga", "Ga", "Ga", "Ga", "Ga", "Ga", "Ga", "Ga", "Ga", "Ga", "Ga", "Ga", "Ga", "Ga", "Ga", "Ga", "Ga", "Ga", "Ga", "Ga", "Ga", "Ga", "Ga", "Ga"], "cartesian_positions_angstrom": [[-4.55, -4.104, -16.029], [-7.857, -8.709, -15.414], [-0.99, 0.174, -16.084], [-1.6, -2.167, -14.743], [-7.788, -6.178, -14.942], [-6.151, -9.744, -13.898], [-3.265, -4.565, -13.797], [-6.013, -4.7, -13.908], [-9.508, -9.679, -13.712], [-3.47, -2.166, -13.031], [-5.957, -2.278, -13.023], [-5.935, -7.253, -13.188], [-3.359, -7.091, -13.171], [-3.109, -1.866, -11.096], [-6.212, -1.882, -11.092], [-3.096, -0.002, -11.199], [-6.196, -4.96, -11.231], [-3.111, -4.953, -11.209], [-6.219, -0.016, -11.172], [-6.204, -6.844, -11.222], [-3.104, -6.831, -11.193], [-1.544, -4.376, -10.342], [-1.557, -2.489, -10.299], [-4.66, -9.328, -10.32], [-7.762, -9.332, -10.341], [-4.66, -4.368, -10.315], [-4.658, -2.482, -10.258], [-7.76, -7.441, -10.365], [-4.655, -7.438, -10.329], [-1.554, -1.89, -8.502], [-4.658, -1.881, -8.483], [-7.761, -4.972, -8.53], [-1.555, 0.006, -8.516], [-4.656, 0.015, -8.521], [-4.659, -4.97, -8.517], [-7.761, -6.866, -8.546], [-4.659, -6.861, -8.529], [-3.105, -9.345, -7.631], [-3.102, -4.377, -7.632], [-6.213, -4.376, -7.628], [-6.212, -9.344, -7.627], [-6.215, -2.474, -7.609], [-3.103, -2.475, -7.609], [-3.102, -7.446, -7.634], [-6.213, -7.447, -7.631], [-3.105, -4.962, -5.83], [-3.105, -6.86, -5.837], [-6.213, -4.962, -5.829], [-6.212, -6.86, -5.835], [-3.106, -9.932, -5.829], [-6.213, -1.884, -5.823], [-6.212, -9.933, -5.828], [-3.105, -1.884, -5.822], [-4.659, -7.446, -4.931], [-4.659, -9.345, -4.931], [-7.765, -7.446, -4.931], [-7.765, -9.345, -4.931], [-1.553, -2.472, -4.931], [-1.553, -4.371, -4.931], [-4.659, -2.472, -4.931], [-4.659, -4.371, -4.931], [-1.553, -4.959, -3.138], [-7.765, -6.858, -3.138], [-4.659, -4.959, -3.138], [-4.659, -6.858, -3.138], [-7.765, -9.932, -3.138], [-4.659, -1.885, -3.138], [-4.659, -9.932, -3.138], [-1.553, -1.885, -3.138], [-3.106, -7.446, -2.242], [-3.106, -9.345, -2.242], [-6.212, -7.446, -2.242], [-6.212, -9.345, -2.242], [-6.212, -2.472, -2.242], [-6.212, -4.371, -2.242], [-3.106, -2.472, -2.242], [-3.106, -4.371, -2.242], [-6.212, -4.959, -0.448], [-6.212, -6.858, -0.448], [-3.106, -4.959, -0.448], [-3.106, -6.858, -0.448], [-6.212, -9.932, -0.448], [-3.106, -1.885, -0.448], [-3.106, -9.932, -0.448], [-6.212, -1.885, -0.448], [-7.765, -7.446, 0.448], [-7.765, -9.345, 0.448], [-4.659, -7.446, 0.448], [-4.659, -9.345, 0.448], [-4.659, -2.472, 0.448], [-4.659, -4.371, 0.448], [-1.553, -2.472, 0.448], [-1.553, -4.371, 0.448], [-4.659, -4.959, 2.242], [-4.659, -6.858, 2.242], [-1.553, -4.959, 2.242], [-7.765, -6.858, 2.242], [-4.659, -9.932, 2.242], [-1.553, -1.885, 2.242], [-7.765, -9.932, 2.242], [-4.659, -1.885, 2.242], [-6.212, -7.446, 3.138], [-6.212, -9.345, 3.138], [-3.106, -7.446, 3.138], [-3.106, -9.345, 3.138], [-3.106, -2.472, 3.138], [-3.106, -4.371, 3.138], [-6.212, -2.472, 3.138], [-6.212, -4.371, 3.138], [-3.106, -4.959, 4.931], [-3.106, -6.858, 4.931], [-6.212, -4.959, 4.931], [-6.212, -6.858, 4.931], [-3.106, -9.932, 4.931], [-6.212, -1.885, 4.931], [-6.212, -9.932, 4.931], [-3.106, -1.885, 4.931], [-4.657, -7.446, 5.829], [-4.659, -9.344, 5.832], [-7.765, -7.444, 5.832], [-7.766, -9.341, 5.83], [-1.552, -2.471, 5.829], [-1.552, -4.37, 5.831], [-4.658, -2.472, 5.825], [-4.659, -4.37, 5.826], [-4.664, 0.021, 7.624], [-1.555, 0.02, 7.628], [-4.659, -4.957, 7.618], [-7.759, -4.952, 7.626], [-4.654, -1.878, 7.618], [-1.549, -1.881, 7.628], [-4.651, -6.856, 7.627], [-7.764, -6.852, 7.633], [-3.107, -2.472, 8.513], [-6.219, -9.337, 8.52], [-6.2, -2.474, 8.51], [-3.109, -9.336, 8.529], [-3.103, -7.443, 8.53], [-3.109, -4.369, 8.509], [-6.205, -7.442, 8.515], [-6.202, -4.369, 8.524], [-3.126, 0.028, 10.319], [-0.013, 0.031, 10.333], [-3.104, -4.945, 10.305], [-3.109, -1.857, 10.314], [-6.179, -1.857, 10.304], [-6.2, -4.946, 10.339], [-3.098, -6.843, 10.351], [-6.192, -6.839, 10.314], [-1.531, -2.444, 11.15], [-1.553, -4.299, 11.106], [-4.684, -9.323, 11.18], [-7.784, -9.323, 11.2], [-4.662, -7.456, 11.21], [-7.737, -7.444, 11.21], [-4.646, -2.482, 11.238], [-4.648, -4.357, 11.202], [-7.807, -9.894, 13.129], [-4.917, -9.745, 13.169], [-1.803, -4.401, 13.081], [-4.255, -4.844, 13.138], [-6.584, -1.893, 13.604], [-3.297, -2.052, 13.688], [-7.272, -6.805, 13.616], [-4.534, -7.343, 14.016], [-6.056, -4.309, 14.72], [-8.548, -8.283, 15.201], [-6.488, -6.6, 16.042], [-3.12, -2.428, 16.175], [-0.177, -1.832, 16.164], [-4.508, -0.213, 16.675], [-4.375, -7.848, 16.756], [-1.344, -4.168, 16.925], [-2.059, -0.189, 17.544], [-8.203, -7.22, 17.852], [-4.956, -3.481, 17.783], [-0.963, -2.087, 18.893], [-7.268, -9.18, 19.117], [-4.269, -5.832, 18.57], [-4.937, -1.593, 19.883], [-4.879, -8.329, 19.619], [-1.8, -4.975, 19.368], [-2.837, -2.68, 20.479], [-2.974, -9.267, 20.915], [-5.994, -5.838, 20.581], [-0.688, -1.859, 21.817], [-6.612, -8.545, 21.638], [-3.569, -5.095, 21.284], [-5.577, -3.858, 22.719], [-2.789, -0.531, 23.136], [-2.516, -7.067, 22.431], [-2.946, -3.274, 23.194], [-3.199, -9.829, 23.58], [-6.274, -6.282, 23.214]]}}], "run_times": ["structure search with the learned potential PET-MAD, 2 runs (188 to 194 atoms): 549 to 562 s each on 16 vCPUs (AMD EPYC, Intel Xeon).", "r²SCAN relaxation in our DFT code, 2 runs (188 to 194 atoms): 235 to 653 s each on 16 vCPUs (AMD EPYC, Intel Xeon).", "r²SCAN single point in our DFT code (188 atoms): 495 s on 16 vCPUs (AMD EPYC).", "r²SCAN single point in our DFT code (194 atoms): 178 s on 16 vCPUs (AMD EPYC)."]}